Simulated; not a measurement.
{"material": "YGa₆ on SiGe(110)", "family": "metallic compounds on silicon and germanium", "design": {"semiconductor": "SiGe", "face": "(110)", "contact": "YGa6"}, "name": "YGa₆ on SiGe(110)", "semiconductor": "SiGe", "semiconductor_face": "(110)", "contact": "YGa6", "contact_structure": "relaxed from COD 1523759", "contact_space_group": "P4/nbm", "spin": "none, so any magnetic order is left out", "terminating_element": null, "segregated_element": null, "method": "Periodic cells of alternating semiconductor and contact, each with two interfaces and its own orientation of the contact, which takes the strain. The learned potential PET-MAD chose each cell's endings and arrangement. Our DFT code then relaxed all but the semiconductor's middle in r²SCAN (PAW, 480 eV). A barrier joins r²SCAN's Fermi level to the bulk's HSE06 band edges through the electrostatic potential in that middle, with spin–orbit coupling in the valence edge. It and the interface energy are means of the cell's two interfaces. The interface energy is against the bulk semiconductor and the strained contact, whose strain energy is the learned potential's, at the chemical potentials given, which are in the middle of any range that is left free, and against the pure element for any added atoms. That with no reservoir has each cell at the potentials that favour it least, of those that the two crystals allow. A relaxation has settled once its forces are under 0.12 eV/Å and the next step promises under 0.03 eV, or once they are under 0.35 eV/Å and two steps have gained under 0.03 eV.", "check_against_measurements": {"summary": "This method failed its comparison with measurements on such contacts. Against published barriers of 12 compound contacts on Si and Ge, half of them sputtered nitrides and most with one reading, it was 0.30 eV off (root mean square). The difference between two contacts was 0.36 eV off, which is worse than the 0.26 eV of predicting none, and had the right sign in only 7 of 18 pairs that differ by 0.2 eV or more. Three of the nitrides, including the worst miss, had an amorphous layer at the interface, which the calculation lacks, but it fails without them too. SiGe and interface energies are unchecked. So these values are this method's, and aren't known to be a real contact's.", "properties": {}}, "notes": ["every interface is clean and at 0 K; the search lets the outer 3 to 4 Å of each crystal mix, which for a reactive metal can take up most or all of the contact, as that may be only 11 Å thick", "the search is short and can miss the lowest arrangement, and the barriers have no image lowering or band bending", "the k-mesh is shifted to leave out the zone's centre, so states at a band's very edge aren't sampled; a negative barrier means that the Fermi level lies in the band, and its size is rough", "VASP supplied the band edges' small steps from the k-mesh to the true extrema, and the spin–orbit shift", "SiGe is an ordered crystal, which stands for the alloy with equal parts"], "electron_barrier_eV": 0.6, "hole_barrier_eV": 0.43, "hse06_band_gap_eV": 1.03, "interface_energy_J_per_m2": 0.3, "interface_energy_with_no_reservoir_J_per_m2": 0.82, "values_are": "means over the cells", "cells_without_a_result": 0, "barrier_standard_error_eV": 0.1, "barrier_standard_error_is": "from the 0.14 eV by which such a contact's cells usually scatter", "chemical_potentials_against_the_elements_eV": {"Si": 0.01, "Ge": 0.01, "Y": -1.26, "Ga": -0.2}, "cells": [{"contact_face": "(001)", "contact_strains_percent": [-0.8, -6.5], "area_angstrom2": 65.2, "formula": "Ga38Ge39Si38Y9", "electron_barrier_eV": 0.58, "hole_barrier_eV": 0.46, "interface_energy_J_per_m2": 0.23, "rough_electron_barriers_at_the_semiconductors_upper_and_lower_faces_from_the_field_in_its_middle_eV": [0.73, 0.42], "k_mesh": [6, 2, 1], "largest_force_eV_per_angstrom": 0.077, "relaxation_settled": true, "thickest_mixed_layer_angstrom": 1.5, "contact_atoms": 47, "contact_atoms_over_3.6_angstrom_from_the_semiconductors": 30, "structure_from_the_learned_potential": {"lattice_angstrom": [[0.0, 5.545, 0.0], [-11.762, 0.0, 0.0], [4.388, -2.631, 38.883]], "species": ["Y", "Y", "Y", "Y", "Ga", "Ga", "Ga", "Ga", "Ga", "Ga", "Ga", "Ga", "Ga", "Ga", "Y", "Si", "Ge", "Si", "Ge", "Si", "Ge", "Ge", "Ge", "Si", "Si", "Ge", "Si", "Si", "Si", "Si", "Ge", "Ge", "Ge", "Si", "Si", "Si", "Ge", "Ge", "Ge", "Si", "Si", "Si", "Ge", "Ge", "Ge", "Si", "Si", "Si", "Ge", "Ge", "Ge", "Si", "Si", "Si", "Ge", "Ge", "Ge", "Si", "Si", "Si", "Ge", "Ge", "Ge", "Si", "Si", "Si", "Ge", "Ge", "Ge", "Si", "Si", "Si", "Ge", "Ge", "Ge", "Ge", "Si", "Ge", "Ge", "Si", "Si", "Si", "Ge", "Ge", "Si", "Ge", "Si", "Ge", "Si", "Ga", "Si", "Ga", "Ge", "Ga", "Ga", "Ge", "Y", "Y", "Y", "Y", "Ga", "Ga", "Ga", "Ga", "Ga", "Ga", "Ga", "Ga", "Ga", "Ga", "Ga", "Ga", "Ga", "Ga", "Ga", "Ga", "Ga", "Ga", "Ga", "Ga", "Ga", "Ga", "Ga", "Ga"], "cartesian_positions_angstrom": [[-5.243, 3.116, -16.808], [-8.273, 0.564, -16.733], [-2.433, 0.395, -16.679], [-11.178, 3.177, -16.598], [-5.45, 0.392, -15.464], [-2.393, 3.09, -15.495], [-8.326, 3.532, -15.351], [-10.918, 0.241, -15.322], [-4.197, 4.245, -14.282], [-6.505, 2.262, -14.185], [-1.02, 4.784, -14.076], [-9.595, 1.865, -14.006], [-0.856, 1.842, -14.012], [-7.797, 5.486, -13.85], [-3.785, 1.43, -13.314], [-9.78, 2.849, -11.842], [-11.744, 4.256, -11.834], [-5.936, 2.77, -11.771], [-3.856, 4.104, -11.803], [-1.766, 2.704, -11.731], [-7.823, 4.253, -11.739], [-9.802, 1.445, -9.854], [-5.898, 1.365, -9.81], [-11.73, 5.564, -9.827], [-3.917, 5.527, -9.836], [-1.94, 1.348, -9.766], [-7.869, 5.574, -9.773], [-9.799, 2.773, -7.853], [-5.881, 2.772, -7.853], [-1.948, 2.777, -7.84], [-11.744, 4.166, -7.863], [-3.917, 4.148, -7.857], [-7.845, 4.161, -7.835], [0.004, -0.002, -5.889], [-7.841, -0.0, -5.877], [-3.919, 0.002, -5.893], [-1.954, 1.386, -5.882], [-9.799, 1.386, -5.888], [-5.88, 1.387, -5.886], [-9.802, 2.772, -3.921], [-5.881, 2.772, -3.921], [-1.96, 2.772, -3.921], [0.0, 4.158, -3.921], [-7.841, 4.158, -3.921], [-3.921, 4.158, -3.921], [-7.841, 0.0, -1.96], [-3.921, 0.0, -1.96], [0.0, 0.0, -1.96], [-9.802, 1.386, -1.96], [-5.881, 1.386, -1.96], [-1.96, 1.386, -1.96], [-5.881, 2.772, 0.0], [-1.96, 2.772, 0.0], [-9.802, 2.772, 0.0], [-7.841, 4.158, 0.0], [-3.921, 4.158, 0.0], [0.0, 4.158, 0.0], [-3.921, 0.0, 1.96], [0.0, 0.0, 1.96], [-7.841, 0.0, 1.96], [-5.881, 1.386, 1.96], [-1.96, 1.386, 1.96], [-9.802, 1.386, 1.96], [-1.96, 2.772, 3.921], [-9.802, 2.772, 3.921], [-5.881, 2.772, 3.921], [-3.921, 4.158, 3.921], [0.0, 4.158, 3.921], [-7.841, 4.158, 3.921], [-0.008, -0.003, 5.892], [-7.838, -0.004, 5.894], [-3.928, 0.001, 5.876], [-1.96, 1.382, 5.884], [-9.8, 1.381, 5.873], [-5.889, 1.396, 5.907], [-3.905, 4.114, 7.798], [-9.82, 2.81, 7.796], [-0.022, 4.162, 7.863], [-7.846, 4.18, 7.885], [-5.889, 2.777, 7.896], [-1.949, 2.733, 7.868], [-3.89, 5.51, 9.727], [-9.86, 1.42, 9.716], [-5.866, 1.342, 9.843], [-7.886, 0.045, 9.855], [-1.943, 1.383, 9.858], [-0.011, 5.503, 9.862], [-3.778, 4.155, 11.671], [-9.998, 2.741, 11.706], [-8.368, 4.586, 11.953], [-5.351, 2.29, 12.022], [-1.909, 2.561, 12.055], [-0.039, 4.35, 12.022], [-3.78, 0.687, 13.121], [-9.925, 0.697, 13.085], [-6.907, 3.339, 13.471], [-0.974, 0.636, 14.515], [-9.746, 3.45, 14.552], [-6.907, 0.658, 14.606], [-3.873, 3.424, 14.559], [-0.926, 3.414, 15.272], [-4.009, 0.63, 15.637], [-9.842, 0.694, 15.577], [-6.638, 3.513, 15.872], [-5.672, 1.558, 17.261], [-11.48, 1.911, 17.068], [-4.767, 4.304, 17.353], [-11.147, 4.599, 17.094], [-2.446, 2.104, 17.0], [-8.334, 1.997, 17.117], [-2.207, 4.878, 17.023], [-8.37, 4.788, 17.098], [-5.488, 1.948, 19.678], [-11.451, 1.731, 19.527], [-2.746, 2.285, 19.438], [-8.826, 2.606, 19.452], [-2.113, 5.034, 19.498], [-7.847, 5.285, 19.462], [-5.309, 4.741, 19.704], [-11.016, 4.552, 19.58], [-3.777, 0.65, 21.077], [-9.63, 0.599, 20.961], [-0.999, 3.278, 20.988], [-6.975, 3.343, 21.105]]}, "structure_relaxed_in_r2scan": {"lattice_angstrom": [[0.0, 5.545, 0.0], [-11.762, 0.0, 0.0], [4.382, -2.668, 38.802]], "species": ["Y", "Y", "Y", "Y", "Ga", "Ga", "Ga", "Ga", "Ga", "Ga", "Ga", "Ga", "Ga", "Ga", "Y", "Si", "Ge", "Si", "Ge", "Si", "Ge", "Ge", "Ge", "Si", "Si", "Ge", "Si", "Si", "Si", "Si", "Ge", "Ge", "Ge", "Si", "Si", "Si", "Ge", "Ge", "Ge", "Si", "Si", "Si", "Ge", "Ge", "Ge", "Si", "Si", "Si", "Ge", "Ge", "Ge", "Si", "Si", "Si", "Ge", "Ge", "Ge", "Si", "Si", "Si", "Ge", "Ge", "Ge", "Si", "Si", "Si", "Ge", "Ge", "Ge", "Si", "Si", "Si", "Ge", "Ge", "Ge", "Ge", "Si", "Ge", "Ge", "Si", "Si", "Si", "Ge", "Ge", "Si", "Ge", "Si", "Ge", "Si", "Ga", "Si", "Ga", "Ge", "Ga", "Ga", "Ge", "Y", "Y", "Y", "Y", "Ga", "Ga", "Ga", "Ga", "Ga", "Ga", "Ga", "Ga", "Ga", "Ga", "Ga", "Ga", "Ga", "Ga", "Ga", "Ga", "Ga", "Ga", "Ga", "Ga", "Ga", "Ga", "Ga", "Ga"], "cartesian_positions_angstrom": [[-5.261, 3.168, -16.75], [-8.243, 0.629, -16.666], [-2.406, 0.446, -16.596], [-11.171, 3.228, -16.559], [-5.356, 0.452, -15.437], [-2.379, 3.155, -15.405], [-8.306, 3.551, -15.322], [-10.919, 0.274, -15.293], [-4.298, 4.205, -14.242], [-6.493, 2.258, -14.164], [-1.017, 4.809, -14.064], [-9.601, 1.901, -14.012], [-0.895, 1.794, -14.021], [-7.859, 5.496, -13.839], [-3.753, 1.406, -13.219], [-9.774, 2.854, -11.833], [-11.727, 4.279, -11.847], [-5.969, 2.753, -11.748], [-3.851, 4.051, -11.798], [-1.71, 2.703, -11.722], [-7.83, 4.267, -11.732], [-9.81, 1.452, -9.855], [-5.902, 1.345, -9.814], [-11.733, 5.558, -9.826], [-3.922, 5.502, -9.828], [-1.95, 1.329, -9.793], [-7.877, 5.571, -9.76], [-9.801, 2.769, -7.852], [-5.877, 2.762, -7.858], [-1.954, 2.764, -7.856], [-11.748, 4.158, -7.868], [-3.918, 4.135, -7.848], [-7.848, 4.154, -7.834], [-0.001, -0.009, -5.892], [-7.84, -0.005, -5.878], [-3.918, 0.002, -5.891], [-1.956, 1.388, -5.886], [-9.803, 1.382, -5.89], [-5.882, 1.386, -5.886], [-9.802, 2.772, -3.921], [-5.881, 2.772, -3.921], [-1.96, 2.772, -3.921], [0.0, 4.158, -3.921], [-7.841, 4.158, -3.921], [-3.921, 4.158, -3.921], [-7.841, 0.0, -1.96], [-3.921, 0.0, -1.96], [0.0, 0.0, -1.96], [-9.802, 1.386, -1.96], [-5.881, 1.386, -1.96], [-1.96, 1.386, -1.96], [-5.881, 2.772, 0.0], [-1.96, 2.772, 0.0], [-9.802, 2.772, 0.0], [-7.841, 4.158, 0.0], [-3.921, 4.158, 0.0], [0.0, 4.158, 0.0], [-3.921, 0.0, 1.96], [0.0, 0.0, 1.96], [-7.841, 0.0, 1.96], [-5.881, 1.386, 1.96], [-1.96, 1.386, 1.96], [-9.802, 1.386, 1.96], [-1.96, 2.772, 3.921], [-9.802, 2.772, 3.921], [-5.881, 2.772, 3.921], [-3.921, 4.158, 3.921], [0.0, 4.158, 3.921], [-7.841, 4.158, 3.921], [-0.006, 0.0, 5.891], [-7.834, -0.002, 5.893], [-3.922, -0.001, 5.877], [-1.958, 1.382, 5.881], [-9.798, 1.382, 5.873], [-5.886, 1.392, 5.904], [-3.898, 4.113, 7.8], [-9.815, 2.818, 7.791], [-0.018, 4.162, 7.859], [-7.842, 4.183, 7.88], [-5.885, 2.78, 7.886], [-1.943, 2.732, 7.864], [-3.873, 5.507, 9.721], [-9.857, 1.432, 9.713], [-5.852, 1.332, 9.824], [-7.884, 0.055, 9.838], [-1.935, 1.384, 9.859], [0.004, 5.508, 9.855], [-3.748, 4.14, 11.668], [-10.013, 2.767, 11.707], [-8.399, 4.594, 11.93], [-5.318, 2.283, 11.997], [-1.935, 2.493, 12.105], [-0.011, 4.439, 12.077], [-3.845, 0.647, 13.124], [-9.9, 0.712, 13.081], [-6.887, 3.363, 13.419], [-0.981, 0.638, 14.421], [-9.748, 3.454, 14.522], [-6.882, 0.647, 14.518], [-3.856, 3.428, 14.507], [-0.909, 3.408, 15.395], [-3.992, 0.633, 15.645], [-9.844, 0.681, 15.609], [-6.66, 3.454, 15.839], [-5.744, 1.479, 17.254], [-11.498, 1.883, 17.084], [-4.788, 4.282, 17.302], [-11.146, 4.599, 17.119], [-2.497, 2.144, 16.996], [-8.384, 2.019, 17.116], [-2.186, 4.925, 17.02], [-8.316, 4.796, 17.074], [-5.513, 1.938, 19.63], [-11.49, 1.674, 19.513], [-2.774, 2.343, 19.41], [-8.84, 2.588, 19.446], [-2.082, 5.102, 19.475], [-7.852, 5.3, 19.418], [-5.27, 4.72, 19.655], [-10.969, 4.509, 19.574], [-3.795, 0.67, 21.003], [-9.641, 0.594, 20.942], [-1.004, 3.296, 20.922], [-6.951, 3.365, 21.024]]}}, {"contact_face": "(100)", "contact_strains_percent": [4.4, -6.5], "area_angstrom2": 43.5, "formula": "Ga26Ge26Si26Y7", "electron_barrier_eV": 0.63, "hole_barrier_eV": 0.41, "interface_energy_J_per_m2": 0.37, "k_mesh": [6, 4, 1], "largest_force_eV_per_angstrom": 0.068, "relaxation_settled": true, "thickest_mixed_layer_angstrom": 0.0, "contact_atoms": 33, "contact_atoms_over_3.6_angstrom_from_the_semiconductors": 25, "structure_from_the_learned_potential": {"lattice_angstrom": [[0.0, 5.545, 0.0], [-7.841, 0.0, 0.0], [3.926, 1.033, 40.731]], "species": ["Y", "Ga", "Ga", "Ga", "Ga", "Ga", "Ga", "Ga", "Y", "Y", "Ga", "Si", "Ge", "Si", "Ge", "Ge", "Si", "Ge", "Si", "Si", "Si", "Ge", "Ge", "Si", "Si", "Ge", "Ge", "Si", "Si", "Ge", "Ge", "Si", "Si", "Ge", "Ge", "Si", "Si", "Ge", "Ge", "Si", "Si", "Ge", "Ge", "Si", "Si", "Ge", "Ge", "Si", "Si", "Ge", "Ge", "Ge", "Ge", "Si", "Si", "Si", "Ge", "Si", "Ge", "Si", "Ge", "Si", "Ge", "Y", "Ga", "Ga", "Y", "Ga", "Ga", "Ga", "Ga", "Y", "Ga", "Ga", "Ga", "Ga", "Ga", "Ga", "Ga", "Ga", "Y", "Ga", "Ga", "Ga", "Ga"], "cartesian_positions_angstrom": [[-3.93, 1.24, -17.634], [-5.198, 3.898, -17.2], [-2.685, 4.172, -17.113], [-6.615, 1.828, -16.431], [-1.268, 2.26, -16.166], [-6.228, 5.006, -15.194], [-2.579, 0.423, -14.973], [-0.758, 4.331, -14.464], [-3.722, 3.178, -14.409], [-7.764, 1.486, -13.611], [-4.667, 0.48, -13.465], [-1.981, 2.777, -11.903], [-7.815, 4.203, -11.92], [-5.739, 2.689, -11.851], [-3.931, 4.281, -11.699], [-1.961, 1.424, -9.87], [0.002, 5.537, -9.889], [-5.874, 1.39, -9.813], [-3.908, 5.572, -9.722], [-1.941, 2.765, -7.865], [-5.89, 2.786, -7.856], [-0.001, 4.182, -7.882], [-3.906, 4.143, -7.807], [-3.917, 0.01, -5.87], [0.0, -0.002, -5.892], [-5.885, 1.391, -5.889], [-1.95, 1.39, -5.887], [-1.96, 2.772, -3.921], [-5.881, 2.772, -3.921], [-3.921, 4.158, -3.921], [0.0, 4.158, -3.921], [0.0, 0.0, -1.96], [-3.921, 0.0, -1.96], [-1.96, 1.386, -1.96], [-5.881, 1.386, -1.96], [-5.881, 2.772, 0.0], [-1.96, 2.772, 0.0], [0.0, 4.158, 0.0], [-3.921, 4.158, 0.0], [-3.921, 0.0, 1.96], [0.0, 0.0, 1.96], [-5.881, 1.386, 1.96], [-1.96, 1.386, 1.96], [-1.96, 2.772, 3.921], [-5.881, 2.772, 3.921], [-3.921, 4.158, 3.921], [0.0, 4.158, 3.921], [-0.006, -0.004, 5.885], [-3.926, 0.004, 5.882], [-1.965, 1.391, 5.892], [-5.885, 1.388, 5.89], [-7.845, 4.152, 7.847], [-3.929, 4.163, 7.845], [-1.976, 2.771, 7.871], [-5.88, 2.766, 7.868], [-7.855, 5.555, 9.789], [-1.974, 1.379, 9.842], [-3.934, 5.504, 9.849], [-5.892, 1.381, 9.845], [-1.894, 2.859, 11.769], [-0.017, 4.375, 11.852], [-5.97, 2.879, 11.768], [-3.924, 4.209, 11.896], [-3.947, 1.224, 13.271], [-1.302, 2.305, 14.148], [-6.64, 2.253, 14.113], [-0.074, 5.137, 14.684], [-2.797, 4.018, 15.297], [-5.267, 1.027, 16.006], [-5.282, 3.838, 15.51], [-2.633, 1.091, 16.045], [0.026, 2.182, 17.446], [-1.345, 4.904, 17.486], [-6.711, 4.966, 17.415], [-2.796, 2.864, 18.114], [-5.174, 0.603, 19.056], [-5.149, 3.355, 18.51], [-2.744, 5.806, 19.382], [-1.297, 2.282, 20.214], [-6.641, 2.282, 20.312], [0.012, 5.047, 20.447], [-2.691, 3.928, 21.545], [-5.17, 3.74, 21.829], [-5.184, 0.926, 21.96], [-2.668, 1.088, 22.144]]}, "structure_relaxed_in_r2scan": {"lattice_angstrom": [[0.0, 5.545, 0.0], [-7.841, 0.0, 0.0], [3.948, 1.011, 40.579]], "species": ["Y", "Ga", "Ga", "Ga", "Ga", "Ga", "Ga", "Ga", "Y", "Y", "Ga", "Si", "Ge", "Si", "Ge", "Ge", "Si", "Ge", "Si", "Si", "Si", "Ge", "Ge", "Si", "Si", "Ge", "Ge", "Si", "Si", "Ge", "Ge", "Si", "Si", "Ge", "Ge", "Si", "Si", "Ge", "Ge", "Si", "Si", "Ge", "Ge", "Si", "Si", "Ge", "Ge", "Si", "Si", "Ge", "Ge", "Ge", "Ge", "Si", "Si", "Si", "Ge", "Si", "Ge", "Si", "Ge", "Si", "Ge", "Y", "Ga", "Ga", "Y", "Ga", "Ga", "Ga", "Ga", "Y", "Ga", "Ga", "Ga", "Ga", "Ga", "Ga", "Ga", "Ga", "Y", "Ga", "Ga", "Ga", "Ga"], "cartesian_positions_angstrom": [[-3.939, 1.317, -17.612], [-5.239, 3.951, -17.131], [-2.686, 4.211, -17.119], [-6.661, 1.795, -16.475], [-1.292, 2.28, -16.225], [-6.227, 5.055, -15.147], [-2.567, 0.461, -14.993], [-0.752, 4.326, -14.578], [-3.715, 3.25, -14.414], [-7.813, 1.477, -13.644], [-4.71, 0.516, -13.412], [-1.97, 2.793, -11.867], [-7.807, 4.232, -11.953], [-5.73, 2.696, -11.854], [-3.913, 4.28, -11.693], [-1.944, 1.41, -9.876], [0.019, 5.511, -9.865], [-5.872, 1.388, -9.824], [-3.904, 5.575, -9.722], [-1.929, 2.752, -7.864], [-5.883, 2.779, -7.858], [0.005, 4.173, -7.861], [-3.898, 4.132, -7.819], [-3.912, -0.002, -5.876], [0.006, -0.003, -5.886], [-5.878, 1.388, -5.892], [-1.949, 1.386, -5.887], [-1.96, 2.772, -3.921], [-5.881, 2.772, -3.921], [-3.921, 4.158, -3.921], [0.0, 4.158, -3.921], [0.0, 0.0, -1.96], [-3.921, 0.0, -1.96], [-1.96, 1.386, -1.96], [-5.881, 1.386, -1.96], [-5.881, 2.772, 0.0], [-1.96, 2.772, 0.0], [0.0, 4.158, 0.0], [-3.921, 4.158, 0.0], [-3.921, 0.0, 1.96], [0.0, 0.0, 1.96], [-5.881, 1.386, 1.96], [-1.96, 1.386, 1.96], [-1.96, 2.772, 3.921], [-5.881, 2.772, 3.921], [-3.921, 4.158, 3.921], [0.0, 4.158, 3.921], [-0.004, -0.017, 5.89], [-3.925, -0.0, 5.877], [-1.961, 1.381, 5.896], [-5.888, 1.382, 5.896], [-7.847, 4.136, 7.854], [-3.926, 4.152, 7.826], [-1.979, 2.755, 7.879], [-5.874, 2.754, 7.88], [-7.85, 5.559, 9.777], [-1.988, 1.359, 9.865], [-3.929, 5.453, 9.833], [-5.87, 1.36, 9.868], [-1.897, 2.852, 11.783], [-0.014, 4.357, 11.818], [-5.97, 2.859, 11.783], [-3.932, 4.205, 11.909], [-3.945, 1.208, 13.311], [-1.3, 2.353, 14.207], [-6.586, 2.348, 14.195], [-0.025, 5.2, 14.58], [-2.707, 4.029, 15.409], [-5.259, 1.136, 16.022], [-5.206, 4.01, 15.453], [-2.636, 1.106, 16.004], [-0.042, 2.242, 17.311], [-1.308, 4.987, 17.44], [-6.588, 5.035, 17.441], [-2.785, 3.013, 18.076], [-5.16, 0.224, 19.372], [-5.173, 3.038, 18.157], [-2.731, 5.967, 19.234], [-1.333, 2.366, 20.127], [-6.568, 2.3, 20.131], [-0.056, 5.109, 20.412], [-2.737, 3.893, 21.569], [-5.236, 3.907, 21.57], [-5.156, 1.142, 21.992], [-2.635, 1.052, 21.988]]}}], "notes_on_the_results": {"notes": ["the search could add or remove atoms at the chemical potentials given, as if from a reservoir, and the interface energy includes what that gained; had the two crystals been their only source, with pure elements left over, the same cells would give 0.82 J/m², or less if those elements reacted in turn"]}, "run_times": ["structure search with the learned potential PET-MAD, 2 runs (85 to 124 atoms): 401 to 503 s each on 16 vCPUs (AMD EPYC, Intel Xeon).", "r²SCAN relaxation in our DFT code, 2 runs (85 to 124 atoms): 62 to 82 s each on 16 vCPUs (AMD EPYC).", "r²SCAN single point in our DFT code (124 atoms): 274 s on 16 vCPUs (AMD EPYC).", "r²SCAN single point in our DFT code (85 atoms): 83 s on 16 vCPUs (AMD EPYC)."]}